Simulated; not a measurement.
{"formula": "NiCu4Zn15", "space_group": "P4/mmm", "property": "optical response and colour of a metal", "method": {"name": "r²SCAN", "program": "dft", "known_error": "In our tests on 21 metals, its reflectance near 633 nm missed the measured one by 4 percentage points in the median, but by 19 to 28 in copper, TiN and AuAl₂, and in an earlier test by 38 in VN."}, "notes": ["The spectrum is that of independent particles, without local fields or spin–orbit coupling. The free electrons' damping isn't calculated, but taken as 0.1 eV. The transitions between bands are smeared by 0.1 eV, and their lifetimes, which would smooth peaks and dips, are left out.", "A reflectance is a flat surface's at normal incidence, and the colour is that of its mirror reflection in daylight. They and ε are means over polarisations. The film is free-standing and has that mean ε, and the sunlight is AM1.5G. The sphere is far smaller than the wavelength, and a value for a range is a mean over photon energy.", "r²SCAN puts the filled d bands of Cu too high, so any transitions from them begin too low, in a true metal by some tenths of an eV.", "The lowest plasmon is taken as the first energy at which ε₁ rises through zero with an ε₂ under 2, or under 5 if that zero is sharp. The strongest peak of energy loss can lie far higher. Over 8 eV ε₁ often grazes zero, so the plasmon can be many eV wide, and another zero could have counted. Its energy hasn't been tested against measurement."], "values": {"unscreened_plasma_energy_of_free_electrons_eV": 8.17, "least_unscreened_plasma_energy_over_polarisations_eV": 7.86, "polarisation_of_plasmon_and_onset": "none, as they are those of the mean ε", "lowest_plasmon_eV": 12.59, "interband_onset_eV": null, "reflectance_percent": {"450 nm": 68, "550 nm": 70, "633 nm": 75, "650 nm": 75}, "permittivity_at_633_nm": {"ε1": -20, "ε2": 21}, "interband_ε2": {"0.5 eV": 46, "0.75 eV": 13, "1 eV": 8.0, "1.25 eV": 22, "1.5 eV": 29, "2 eV": 19, "3 eV": 12, "5 eV": 5.5}, "plasmonic_quality_−ε1/ε2_at_633_nm": 0.97, "colour_CIELAB": {"L*": 88, "a*": 2, "b*": 2, "C*": 3}, "sunlight_absorbed_by_an_opaque_piece_percent": 23, "daylight_through_a_10_nm_film_percent": 20, "width_of_hyperbolic_range_eV": 0.0, "absorption_of_a_small_sphere_in_water_um2_per_um3": {"400 to 700 nm": 12, "700 to 1350 nm": 2.9}, "mean_interband_ε2_from_800_to_2500_nm": 19}, "structure": {"cell": {"a": 3.735, "c": 18.625}, "sites": [["Ni", "1a", 0, 0, 0], ["Cu", "2g", 0, 0, 0.1984], ["Cu", "2g", 0, 0, 0.3995], ["Zn", "1c", 0.5, 0.5, 0], ["Zn", "2e", 0, 0.5, 0.5], ["Zn", "2h", 0.5, 0.5, 0.1982], ["Zn", "2h", 0.5, 0.5, 0.3994], ["Zn", "4i", 0, 0.5, 0.0973], ["Zn", "4i", 0, 0.5, 0.2987]], "relaxed_in": "r²SCAN", "starting_structure": "a calculated one from the Alexandria database"}, "ground_state": {"method": "r²SCAN", "program": "dft", "energy_above_hull_meV_per_atom": 49, "magnetic_order": "none"}, "notes_on_the_results": {"notes": ["The free electrons' plasma energy is 8.17 eV (8.3 across c and 7.9 along c). With the transitions between bands, the lowest plasmon lies at 12.59 eV, where the mean ε₁ rises through zero and ε₂, with the free electrons' part, is 1.0.", "Up to 8 eV, the mean ε₂ of the transitions between bands has local peaks of 28 at 1.5 eV and 10 at 4.2 eV. It is already over 1 at 0.3 eV, the lowest energy that is looked at, so no onset is given. A clear window, in which it stays under 1 just above the plasmon, is looked for only where the plasmon lies under 5 eV.", "Between 0.5 and 5 eV, a small sphere of it in water absorbs with its most prominent peak at 3.72 eV, where its cross-section for each volume is 51 μm² per μm³ and ε is −4.9 + 7.1i for the polarisation that absorbs most. By 5 eV that cross-section has risen further, to 77. The sphere's plasmon needs ε₁ near −3.5 and a small ε₂."]}, "run_times": {"this_property": ["r²SCAN single point with independent-particle optics (20 atoms, 256 k-points, 128-point k-mesh for the optics, 227 bands, k·p interpolation between the k-points): 4.2 min on 4 vCPUs (Intel Xeon)."]}}